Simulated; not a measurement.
{"material": "amorphous Hf₆₁Y₃₁Si₈ oxynitride with 8% N", "family": "amorphous high-κ oxides", "design": {"base": "Hf", "second": "Y", "second_percent": 31, "third": "Si", "third_percent": 8, "fourth": null, "fourth_percent": 0, "nitrogen": 8}, "nominal_atomic_percent": {"Hf": 21.99, "N": 5.12, "O": 58.84, "Si": 2.88, "Y": 11.18}, "method": "One cell of this glass, which learned potentials quenched from the melt and DFT then relaxed. One cell's values scatter about the glass's. Springs kept the hot anions from pairing. So fast a quench leaves more disorder than a real glass has, and the composition may really crystallise or unmix. VASP then calculated the cells in r²SCAN+rVV10 at one k-point, without spin. A cell counts as relaxed if no force is over 0.15 eV/Å. A learned potential proposes how the ions follow a strain or a field, and directions in which it slides are pinned. That can leave one cell's modulus a fifth too high. The moduli are Voigt's averages, an upper bound. Neighbours are counted within 1.32 times the cation's usual distance to its three nearest anions, and their means are over the cations. The mean bond length averages each kind of bond's median. The formation energy is from the elements' crystals and molecules, whose runs had their own cutoff and k-meshes, with no correction. The electrons' responses are plain r²SCAN's. The spectrum is of independent electrons on a finer mesh, with the empty bands raised by HSE06's shift. Tauc's line is fitted where α is 30,000 to 200,000 per cm, and no gap is given where it ends well below the cells' lowest transitions. The index is at 633 nm, from ε∞ in a finite field, with that spectrum's dispersion.", "check_against_measurements": {"summary": "Against measurements on dense films and bulk glasses of oxides and oxynitrides, this method's mean error, and its root-mean-square error in a change, were: density 1% low and 5% (45 cases); Young's modulus 18% low and 21% (29 cases); index 1% high and 3% (34 cases); dielectric constant κ 3% low and 37% (76 cases); Tauc gap 13% low and 23% (31 cases, and 1 with no value). Over amorphous materials of all sorts, they were 1% high and 2% for 50 bond lengths, and 1% high and 13% for 53 coordination numbers. No formation energy or thermal conductivity was compared.", "properties": {"density": {"bar": "met", "least_change_taken_as_resolved": "12%"}, "Young's modulus": {"bar": "missed, with an error in a change of 21% (23% among films), against a bar of 11% and 64% for predicting no change", "least_change_taken_as_resolved": "26%"}, "refractive index": {"bar": "missed, with an error in a change of 4.1% among films, against a bar of 3.5% and 19% for predicting no change", "least_change_taken_as_resolved": "7%"}, "dielectric constant κ": {"bar": "missed, with an error in a change of 37% (45% among films), against a bar of 15% and 90% for predicting no change", "least_change_taken_as_resolved": "57%"}, "Tauc gap": {"bar": "missed, with an error in a change of 23%, against a bar of 9% and 39% for predicting no change", "least_change_taken_as_resolved": "26%"}, "mean bond length": {"bar": "missed, with an error in a change of 2.7% among films, against a bar of 2% and 22% for predicting no change", "least_change_taken_as_resolved": "4%"}, "mean coordination number": {"bar": "missed, with an error in a change of 13% (15% among films), against a bar of 10% and 69% for predicting no change", "least_change_taken_as_resolved": "17%"}}}, "atoms_in_the_cell": {"Hf": 22, "N": 5, "O": 59, "Si": 3, "Y": 11}, "density_g_per_cm3": 7.609, "youngs_modulus_gpa": 122.573, "mean_coordination": 6.194, "mean_bond_length_angstrom": 2.148, "formation_energy_ev_per_atom": -3.536, "static_dielectric_constant": 17.181, "refractive_index": 2.055, "tauc_gap_ev": 4.388, "bulk_modulus_gpa": 105.7, "shear_modulus_gpa": 46.901, "electronic_dielectric_constant": 4.087, "hse06_gap_between_levels_at_gamma_ev": 4.376, "failures": [], "structure_from_the_learned_potential": {"cubic_cell_side_angstrom": 10.962, "positions_angstrom": {"Hf": [[0.129, 0.156, 9.284], [6.456, 8.486, 7.473], [5.388, 7.887, 2.827], [9.681, 8.144, 9.202], [6.032, 2.164, 10.651], [2.545, 0.266, 6.469], [10.746, 10.573, 1.518], [4.03, 6.272, 8.27], [4.17, 3.461, 6.858], [3.176, 0.296, 0.982], [7.741, 4.817, 2.018], [10.038, 3.134, 10.654], [6.215, 5.804, 5.661], [4.319, 10.371, 8.856], [2.145, 8.741, 3.569], [1.703, 8.551, 9.413], [8.028, 0.46, 7.933], [2.632, 2.523, 9.505], [10.677, 7.44, 1.027], [3.19, 5.323, 4.292], [1.64, 0.925, 3.77], [7.655, 2.996, 4.99]], "N": [[10.659, 1.079, 3.085], [1.86, 10.366, 2.285], [3.355, 9.452, 10.581], [3.06, 4.359, 8.401], [0.308, 9.323, 10.881]], "O": [[0.397, 6.928, 10.043], [1.657, 10.017, 5.022], [8.277, 2.533, 2.841], [7.024, 4.659, 4.028], [8.341, 2.129, 6.617], [8.926, 7.702, 0.098], [5.019, 6.406, 4.093], [0.013, 4.941, 6.421], [3.772, 4.668, 2.476], [3.609, 0.834, 4.732], [1.262, 1.626, 5.699], [4.125, 9.003, 3.976], [10.899, 8.558, 2.776], [10.177, 1.134, 0.008], [9.771, 6.991, 5.251], [3.525, 7.733, 1.828], [6.756, 9.32, 3.366], [6.331, 10.295, 8.917], [4.374, 1.097, 10.115], [4.373, 10.281, 6.796], [8.275, 5.057, 6.34], [3.474, 3.338, 0.19], [0.828, 5.994, 1.752], [2.188, 7.039, 8.138], [5.633, 8.536, 0.764], [1.785, 0.989, 10.703], [9.089, 6.372, 2.563], [0.924, 3.897, 10.445], [3.806, 3.474, 4.955], [7.169, 0.659, 0.349], [7.292, 2.029, 9.042], [4.122, 5.611, 6.264], [6.367, 6.175, 1.73], [6.388, 1.555, 4.341], [9.759, 6.537, 7.958], [9.787, 3.348, 4.542], [2.212, 10.414, 8.386], [6.144, 3.708, 6.524], [6.95, 7.659, 5.619], [9.748, 3.754, 8.749], [1.551, 4.214, 3.818], [3.602, 1.709, 7.697], [4.621, 8.318, 8.344], [6.088, 6.241, 7.72], [1.868, 6.873, 4.325], [0.906, 2.005, 8.538], [0.172, 9.148, 8.251], [8.428, 4.213, 0.198], [2.601, 1.959, 2.335], [8.835, 9.956, 1.893], [6.12, 3.304, 1.457], [10.017, 0.607, 7.624], [7.701, 8.065, 8.846], [5.802, 4.043, 9.748], [7.225, 10.23, 6.487], [10.454, 3.543, 1.892], [4.977, 0.645, 1.963], [9.033, 10.211, 9.391], [3.976, 6.756, 10.398]], "Si": [[9.917, 2.557, 3.082], [9.661, 5.93, 6.472], [4.098, 8.139, 0.334]], "Y": [[7.463, 9.46, 10.806], [7.53, 4.187, 8.414], [4.843, 4.999, 0.551], [1.79, 3.973, 1.586], [10.562, 2.586, 6.767], [8.791, 8.296, 3.729], [0.809, 5.274, 8.607], [5.42, 10.535, 4.949], [10.959, 5.621, 3.826], [4.599, 2.532, 3.11], [7.266, 0.53, 2.423]]}}, "structure_relaxed_by_dft": {"cubic_cell_side_angstrom": 10.942, "positions_angstrom": {"Hf": [[0.143, 0.152, 9.247], [6.421, 8.488, 7.466], [5.366, 7.87, 2.819], [9.664, 8.145, 9.192], [6.022, 2.198, 10.624], [2.546, 0.24, 6.453], [10.738, 10.545, 1.497], [4.019, 6.268, 8.251], [4.184, 3.439, 6.864], [3.179, 0.311, 0.997], [7.723, 4.801, 2.015], [10.025, 3.119, 10.63], [6.202, 5.807, 5.648], [4.311, 10.384, 8.845], [2.142, 8.714, 3.553], [1.722, 8.517, 9.375], [8.015, 0.465, 7.913], [2.63, 2.515, 9.497], [10.657, 7.404, 1.023], [3.182, 5.303, 4.306], [1.626, 0.92, 3.776], [7.646, 3.009, 4.992]], "N": [[10.609, 1.064, 3.094], [1.851, 10.348, 2.285], [3.342, 9.461, 10.573], [3.049, 4.335, 8.391], [0.305, 9.3, 10.837]], "O": [[0.406, 6.911, 10.023], [1.657, 9.991, 5.018], [8.25, 2.565, 2.817], [6.996, 4.662, 4.015], [8.327, 2.112, 6.599], [8.902, 7.68, 0.098], [4.992, 6.399, 4.096], [0.012, 4.939, 6.398], [3.765, 4.657, 2.489], [3.606, 0.829, 4.729], [1.275, 1.615, 5.707], [4.111, 8.985, 3.977], [10.877, 8.544, 2.752], [10.155, 1.128, 10.935], [9.75, 6.99, 5.239], [3.495, 7.73, 1.834], [6.74, 9.295, 3.342], [6.321, 10.291, 8.883], [4.377, 1.103, 10.12], [4.384, 10.232, 6.785], [8.256, 5.056, 6.322], [3.496, 3.308, 0.213], [0.84, 5.969, 1.755], [2.176, 7.005, 8.085], [5.614, 8.502, 0.751], [1.772, 0.993, 10.703], [9.089, 6.338, 2.548], [0.939, 3.869, 10.419], [3.8, 3.453, 4.963], [7.135, 0.669, 0.34], [7.285, 2.05, 9.024], [4.118, 5.586, 6.265], [6.344, 6.166, 1.746], [6.392, 1.555, 4.337], [9.73, 6.524, 7.956], [9.767, 3.359, 4.523], [2.213, 10.403, 8.38], [6.156, 3.71, 6.509], [6.928, 7.667, 5.594], [9.745, 3.742, 8.723], [1.545, 4.174, 3.828], [3.638, 1.682, 7.706], [4.59, 8.311, 8.371], [6.073, 6.265, 7.698], [1.862, 6.846, 4.314], [0.919, 1.991, 8.507], [0.194, 9.125, 8.22], [8.391, 4.193, 0.17], [2.604, 1.946, 2.348], [8.813, 9.935, 1.86], [6.11, 3.316, 1.452], [10.007, 0.596, 7.593], [7.684, 8.066, 8.827], [5.771, 4.079, 9.715], [7.224, 10.216, 6.468], [10.439, 3.522, 1.865], [4.973, 0.623, 2.0], [9.021, 10.191, 9.364], [3.907, 6.747, 10.384]], "Si": [[9.891, 2.554, 3.069], [9.641, 5.931, 6.463], [4.07, 8.136, 0.333]], "Y": [[7.448, 9.444, 10.793], [7.538, 4.225, 8.426], [4.819, 5.006, 0.562], [1.793, 3.948, 1.59], [10.547, 2.574, 6.75], [8.767, 8.28, 3.721], [0.807, 5.253, 8.585], [5.424, 10.513, 4.928], [0.006, 5.602, 3.831], [4.602, 2.526, 3.124], [7.274, 0.536, 2.412]]}}, "run_times": ["melt and quench on the learned potential PET-MAD-S 1.6 (with VASP's single points, to correct its pressure), 6 runs (97 to 100 atoms): 4,860 to 9,327 s each on 4 vCPUs (AMD EPYC, Intel Xeon).", "r²SCAN+rVV10 relaxation in VASP, 6 runs (97 to 100 atoms): 316 to 984 s each on 16 vCPUs (AMD EPYC, Intel Xeon).", "r²SCAN response to a field in VASP, 4 runs (97 to 100 atoms): 1,032 to 2,131 s each on 16 vCPUs (AMD EPYC, Intel Xeon).", "r²SCAN+rVV10 force constants in VASP, 4 runs (97 to 100 atoms): 682 to 1,213 s each on 16 vCPUs (AMD EPYC, Intel Xeon).", "r²SCAN+rVV10 elastic constants in VASP, 5 runs (97 to 100 atoms): 964 to 1,783 s each on 16 vCPUs (AMD EPYC, Intel Xeon).", "HSE06 levels in VASP, 4 runs (97 to 100 atoms): 280 to 319 s each on 16 vCPUs (AMD EPYC, Intel Xeon).", "r²SCAN optical spectrum in VASP, 4 runs (97 to 100 atoms): 580 to 1,190 s each on 16 vCPUs (AMD EPYC).", "r²SCAN+rVV10 elastic constants in VASP, with no result: 866 s on 16 vCPUs (AMD EPYC)."]}